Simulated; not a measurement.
{"formula": "BaY2Se4", "space_group": "Pnma", "property": "lattice thermal conductivity", "of": {"temperature_K": 300}, "method": {"name": "the phonons' Boltzmann equation with three-phonon, four-phonon and isotope scattering, and wave-like tunnelling between branches, on forces from r²SCAN+rVV10", "program": "The DFT code, phono3py 4.13 and FourPhonon 1.3, with our own scripts for the force constants", "known_error": "In our test of r²SCAN near 300 K on 44 crystals that are bonded in three dimensions, it lay typically 13% above single crystals' measured values and 50% above polycrystals', and one in ten was off by a factor of 2."}, "notes": ["The crystal is taken as perfectly ordered, and any mixing of its elements on one kind of site, as in a solid solution, would usually lower the conductivity, and greatly if their masses differ widely.", "The conductivity is a mean over directions, for the perfect lattice as it is at 0 K, whether or not that survives to this temperature.", "The force constants were fitted to the forces in 50 randomly displaced supercells, with Born charges found by perturbation theory with r²SCAN.", "The strongest bonds set the cubic forces' share, which says little of a loosely held atom.", "The carriers' medians are weighted by the heat that each mode carries, and that of the free path needn't be the product of the other two. These medians follow whichever modes still carry the heat, so more scattering can raise them.", "The carriers' speed along a direction is only its part that way, and the figures that name no direction are of the mean.", "Branches are counted from the lowest at each wavevector.", "The phonons' mesh has 195 wavevectors, and a listed mode's share of the heat is that of all its equivalent wavevectors together. The modes nearest Γ also stand for the longer waves that the mesh misses, so their shares, and those of the lowest frequencies, depend on the mesh.", "Tunnelling between branches is in the conductivity, and is left out of the shares of the heat and of the medians.", "An element's sites are numbered in the order in which the structure lists them.", "Wavevectors q are in the reciprocal axes of the conventional cell.", "The remaining notes are on the crystal's structure and ground state.", "The gap in r²SCAN+rVV10 is typically 20 to 30% too narrow, by our tests."], "structure": {"cell": {"a": 12.729, "b": 4.182, "c": 15.1}, "sites": [["Ba", "4c", 0.2408, 0.25, 0.1645], ["Y", "4c", 0.0648, 0.25, 0.3915], ["Y", "4c", 0.0795, 0.25, 0.9003], ["Se", "4c", 0.0855, 0.25, 0.5773], ["Se", "4c", 0.2935, 0.25, 0.8363], ["Se", "4c", 0.3733, 0.25, 0.5253], ["Se", "4c", 0.4762, 0.25, 0.2832]], "relaxed_in": "r²SCAN+rVV10", "starting_structure": "a calculated one from the Materials Project"}, "values": {"conductivity_W_per_m_K": 2.6, "conductivity_by_axis_W_per_m_K": {"a": 1.8, "b": 4.1, "c": 1.9}, "isotopically_pure_conductivity_W_per_m_K": 2.7, "conductivity_in_100_nm_grains_W_per_m_K": 2.0, "conductivity_by_axis_within_one_100_nm_grain_W_per_m_K": {"a": 1.4, "b": 3.1, "c": 1.4}, "frequency_below_which_heat_is_carried_in_100_nm_grains_cm-1": {"50%": 57, "90%": 127}, "percent_of_heat_by_the_lowest_three_branches_in_100_nm_grains": 34, "lattice_thermal_diffusivity_mm2_per_s": 1.9, "isochoric_heat_capacity_MJ_per_m3_K": 1.39, "heat_carriers": {"median_free_path_nm": 24, "median_speed_km_per_s": 2.0, "median_lifetime_ps": 11, "percent_of_heat_capacity_that_carries_half_the_heat": 1.5}, "heat_carriers_along_the_best_direction": {"median_speed_km_per_s": 1.4, "median_lifetime_ps": 8.8, "percent_of_heat_capacity_that_carries_half_the_heat": 2.0}, "heat_carriers_along_the_worst_direction": {"median_speed_km_per_s": 1.4, "median_lifetime_ps": 14, "percent_of_heat_capacity_that_carries_half_the_heat": 0.59}, "frequency_below_which_heat_is_carried_cm-1": {"50%": 46, "90%": 112}, "percent_of_heat_by_frequency_cm-1": {"0 to 40": 41, "40 to 60": 23, "60 to 80": 14, "80 to 100": 8, "100 to 120": 6, "120 to 140": 2, "140 to 160": 1, "over 160": 5}, "percent_of_heat_by_branch": {"1": 15, "2": 16, "3": 12, "4": 8, "5": 6, "6": 3, "7 to 84": 39}, "modes_that_carry_the_most_heat": [{"branch": 3, "at": "q = (0, 1/13, 0)", "equivalent_wavevectors": 2, "frequency_cm-1": 27, "speed_km_per_s": 4.3, "lifetime_ps": 56, "percent_of_heat": 4.2}, {"branch": 3, "at": "q = (1/5, 1/13, 0)", "equivalent_wavevectors": 4, "frequency_cm-1": 34, "speed_km_per_s": 4.1, "lifetime_ps": 22, "percent_of_heat": 2.4}, {"branch": 2, "at": "q = (0, 1/13, 1/3)", "equivalent_wavevectors": 4, "frequency_cm-1": 22, "speed_km_per_s": 2.2, "lifetime_ps": 61, "percent_of_heat": 2.3}, {"branch": 4, "at": "q = (1/5, 0, 1/3)", "equivalent_wavevectors": 4, "frequency_cm-1": 38, "speed_km_per_s": 3.5, "lifetime_ps": 22, "percent_of_heat": 2.1}, {"branch": 2, "at": "q = (1/5, 1/13, 1/3)", "equivalent_wavevectors": 8, "frequency_cm-1": 25, "speed_km_per_s": 2.3, "lifetime_ps": 31, "percent_of_heat": 2.1}, {"branch": 5, "at": "q = (0, 1/13, 1/3)", "equivalent_wavevectors": 4, "frequency_cm-1": 43, "speed_km_per_s": 4.2, "lifetime_ps": 14, "percent_of_heat": 1.9}, {"branch": 5, "at": "q = (1/5, 1/13, 1/3)", "equivalent_wavevectors": 8, "frequency_cm-1": 46, "speed_km_per_s": 3.1, "lifetime_ps": 14, "percent_of_heat": 1.7}, {"branch": 1, "at": "q = (1/5, 1/13, 1/3)", "equivalent_wavevectors": 8, "frequency_cm-1": 25, "speed_km_per_s": 2.1, "lifetime_ps": 25, "percent_of_heat": 1.5}], "heat_capacity_weighted_anharmonic_linewidth_percent_of_frequency": 1.1, "cubic_forces_at_classical_thermal_displacements_percent_of_harmonic": 18, "four_phonon_percent_of_heat_carrying_phonons_scattering": 7, "tunnelling_percent_of_conductivity": 8}, "ground_state": {"method": "r²SCAN+rVV10", "program": "dft", "energy_above_hull_meV_per_atom": 0, "magnetic_order": "none"}, "notes_on_the_results": {"notes": ["The conductivity would be 8% higher without four-phonon scattering, and 1% lower in the relaxation-time approximation.", "Our own correction for the longest sound waves, which phono3py's mesh samples poorly, gives 11% of the conductivity.", "The grains' walls are taken to scatter every phonon. The conductivity in grains includes 0.22 W/(m K) of tunnelling, which was calculated again with the walls' scattering added to the modes' widths. The values by axis within one grain include tunnelling.", "Tunnelling isn't calculated again for the mean values without four-phonon scattering and with one isotope of each element, but is held at 0.22 W/(m K).", "By the fitted force constants, the lowest optical mode at Γ is 39 cm⁻¹, moving the atoms mostly along a, with 48% of its kinetic energy on Se (18% on Se4 and 12% on Se2), 30% on Y (20% on Y1 and 10% on Y2) and 22% on Ba; and the lowest mode of the waves that double the cell, at q = (0, 0, 1/2), is 22 cm⁻¹, moving the atoms mostly along a, with 50% of its kinetic energy on Se (13% on Se4 and 13% on Se1), 28% on Y (16% on Y1 and 13% on Y2) and 22% on Ba. Under 40 cm⁻¹ the fit can be off by tens of cm⁻¹, and can hide a weak instability. A mode can be low because its atoms are heavy, so these shares needn't show which atom is held most loosely.", "A separate calculation of its harmonic spectrum, by frozen waves, found no imaginary mode at its own wavevectors."]}, "run_times": {"this_property": ["Drawing of randomly displaced supercells: 2 s on 4 vCPUs (AMD EPYC).", "r²SCAN+rVV10 single point, 54 runs: from 19 s (84 atoms, 4 k-points) to 1.9 min (140 atoms, 2×2×2 k-mesh) on 16 vCPUs (AMD EPYC), summing to 37 min.", "r²SCAN DFPT permittivity and Born charges with their ground state (28 atoms, 24 k-points, further k-points of its own for the field's response): 1.7 min on 16 vCPUs (AMD EPYC).", "phono3py and FourPhonon, phonon Boltzmann transport with three-phonon scattering and randomly sampled four-phonon processes, after a fit of force constants to given forces (28 atoms, 195 three-phonon q-points): 15 min on 16 vCPUs (AMD EPYC).", "Together these used 14 vCPU-hours."]}}